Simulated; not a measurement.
{"formula": "Ta3Ru5", "space_group": "Cmmm", "property": "Bader charges", "method": {"name": "r²SCAN, with Bader's analysis of the density", "program": "our DFT code", "known_error": "In our tests on over 100 crystals, our DFT code's and VASP's mean charges of an element differed by 0.01 e in the median, and by about 0.3 e at most, in perchlorates, where our DFT code's match a calculation with all the electrons."}, "notes": ["Sites are numbered by element in the order of the structure's list, and are given only where an element's atoms differ by 0.05 e or more.", "A Bader charge is not an oxidation state: in a salt it's usually smaller, and in an alloy it also counts how the atoms share the space.", "Our own script averages the atoms' charges, and gives any maximum of the density on a bond between two like atoms of a non-metal or metalloid to those atoms.", "Electrons between the atoms, as in an electride, count as an atom's unless the density has a maximum there.", "The values leave out spin–orbit coupling."], "values": {"mean_charges_e": {"Ta": 1.36, "Ru": -0.82}, "charges_of_unlike_sites_e": {"Ta1": 1.31, "Ta2": 1.38, "Ru1": -0.48, "Ru2": -0.85, "Ru3": -0.95}, "mean_basin_volumes_Å3": {"Ta": 12.7, "Ru": 16.6}}, "structure": {"cell": {"a": 6.996, "b": 8.306, "c": 4.179}, "sites": [["Ta", "2a", 0, 0, 0], ["Ta", "4j", 0, 0.2877, 0.5], ["Ru", "2b", 0.5, 0, 0], ["Ru", "4e", 0.25, 0.25, 0], ["Ru", "4h", 0.217, 0, 0.5]], "relaxed_in": "r²SCAN", "starting_structure": "a calculated one from the Alexandria database"}, "ground_state": {"method": "r²SCAN", "program": "our DFT code", "energy_above_hull_meV_per_atom": 39, "magnetic_order": "none"}, "notes_on_the_results": {"notes": ["The remaining notes are on the crystal's structure and ground state.", "The crystal lies 39 meV per atom above another structure of this formula, one built by analogy with a form of Ta₂Ru₅Ge, in space group Pbam."]}, "run_times": {"this_property": ["Our DFT code, r²SCAN single point with Bader charges (8 atoms, 720 k-points): 30 s on 4 vCPUs (AMD EPYC)."]}}